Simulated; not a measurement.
{"formula": "C6H4Br2S", "space_group": "P2_1/c", "property": "refractive index and optical absorption", "method": {"name": "r²SCAN+rVV10 by independent particles, moved to HSE06's gap, without excitons, local fields, phonons or spin–orbit coupling", "program": "dft", "known_error": "In our tests on three crystals of molecules or rare-gas atoms the refractive index was 6 to 9% too high, partly because their relaxed cells are denser than the measured ones."}, "notes": ["Local fields, which are strong in a molecule or a molecular ion, would lower the index most along its bonds, and can halve the birefringence.", "The onsets rest on HSE06's gap, which is too narrow in such crystals, and leave out excitons, which lower a real edge and so take back much of that error, or reverse it. In our two tests, that gap lay 0.3 and 0.4 eV above the measured edge of absorption.", "Coordinates of k are in the reciprocal axes of the conventional cell.", "The remaining notes are on the crystal's structure and ground state.", "In a crystal of molecules, the gap in r²SCAN+rVV10 was typically 35 to 45% narrower than by G₀W₀ in our tests."], "structure": {"cell": {"a": 9.603, "b": 7.061, "c": 11.358, "beta": 109.79}, "sites": [["C", "4e", 0.0489, 0.1927, 0.4292], ["C", "4e", 0.0977, 0.7461, 0.0776], ["C", "4e", 0.1755, 0.2466, 0.0229], ["C", "4e", 0.2296, 0.7061, 0.1635], ["C", "4e", 0.2813, 0.0741, 0.4056], ["C", "4e", 0.3075, 0.1871, 0.5089], ["H", "4e", 0.101, 0.6642, 0.5006], ["H", "4e", 0.171, 0.1584, 0.0995], ["H", "4e", 0.361, 0.0051, 0.3719], ["H", "4e", 0.417, 0.2212, 0.5725], ["S", "4e", 0.0965, 0.0488, 0.3248], ["Br", "4e", 0.2573, 0.5508, 0.3042], ["Br", "4e", 0.4063, 0.6907, 0.6526]], "relaxed_in": "r²SCAN+rVV10", "starting_structure": "a measured one from the Crystallography Open Database"}, "values": {"refractive_index_at_long_wavelengths": 1.98, "electronic_permittivity": 3.93, "refractive_index_at_589_nm": 2.09, "refractive_index_at_589_nm_by_polarisation": {"along b": 1.82, "along c": 1.93, "perpendicular to the bc plane": 2.45}, "birefringence_at_long_wavelengths": 0.481, "birefringence_at_589_nm": 0.633, "abbe_number": 11, "onset_of_direct_absorption_at_1_per_μm_eV": 3.48, "onset_above_band_gap_eV": 0.06, "onset_of_direct_absorption_at_10_per_μm_eV": 3.67, "direct_absorption_at_589_nm_per_μm": 0, "efficiency_of_an_ideal_solar_cell_0.5_μm_thick_by_direct_absorption_percent": 1.3}, "ground_state": {"method": "r²SCAN+rVV10", "program": "dft", "energy_above_hull_meV_per_atom": 248, "magnetic_order": "none"}, "notes_on_the_results": {"notes": ["Every transition is moved up by 0.68 eV, which makes the least direct gap 3.43 eV, as in HSE06. That is also its band gap, to within 0.02 eV.", "The transition across r²SCAN+rVV10's least direct gap, at a point near k = (0.5, 0.08, 0), is forbidden or nearly so: its Kane energy 2|p|²/m is under 0.01 eV. The first transition at that point whose mean Kane energy is 1 eV or more lies 0.25 eV higher.", "Some polarisation reaches 1 per μm at 3.46 eV, and at 3.73 eV all of them do, a spread of 0.27 eV. The first polarisation lies nearly perpendicular to the bc plane and the last along b, 90° apart.", "Up to 10 eV, the mean ε₂, smoothed by 0.1 eV, has 6 peaks, of which the lowest in energy and the most prominent are 9.4 at 3.8 eV, 2.1 at 4.9 eV, 3.2 at 8.0 eV and 3.6 at 9.0 eV."]}, "run_times": {"this_property": ["HSE06 single point with band energies (52 atoms, 18 k-points, bands at 8 k-points): 38 s on 32 vCPUs (AMD EPYC).", "r²SCAN+rVV10 single point with independent-particle optics (52 atoms, 24 k-points, 12-point k-mesh for the optics, 251 bands, k·p interpolation between the k-points): 46 s on 16 vCPUs (Intel Xeon).", "r²SCAN+rVV10 single point with independent-particle optics (52 atoms, 24 k-points, 1 k-point for the optics, 81 empty bands): 16 s on 16 vCPUs (AMD EPYC).", "Together these used 37 vCPU-minutes."]}}